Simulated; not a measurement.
{"formula": "CrNi3Ir", "space_group": "P2_1/m", "property": "magnetic ground state among collinear orders", "method": {"name": "r²SCAN", "program": "dft", "known_error": "On metals of V to Ni other than oxides and halides in our tests, it told rightly whether a magnet has a net moment or is an antiferromagnet in 82 of 96, made strong magnets' net moments 14% too large on average, and gave moments to 13 of 22 that have no magnetic order. Its competing phases and elements may have used any of our builds. Put on one zero, their energies agreed within 0.13 meV per atom in nine of ten, but about one magnetic run in fifty ended in another state."}, "notes": ["The moments are spins alone, and a site's is that within a sphere whose radius is about 0.4 of its atom's shortest bond.", "A label such as Ni1 counts that element's sites, in the structure's order.", "The values with spin–orbit coupling rest on a further run, with no atom moved and the spins started along c. All the others leave it out.", "r²SCAN puts the magnetic metals Cr, Fe and Co too low in energy beside many of their compounds, so one that has been made can seem unstable, most of all where that element is among its competing phases.", "Plain r²SCAN's moments in the antiferromagnetic metals that we tested were about right where the measured ones are large, but 1 to 2 μB too high where those are about 2 μB or less. Plain r²SCAN also gives moments, small or large, to many metals that have no magnetic order."], "caution": "Some of these results are doubtful; see the notes after them.", "values": {"magnetic_order": "antiferromagnetic", "kind_of_order_is_decided_in_this_method": true, "net_moment_μB_per_formula_unit": 0.0, "site_moments_μB": {"Cr": [2.55, -2.55], "Ni1": [0.71, -0.71], "Ni2": [0.22, -0.22], "Ni3": [0.49, -0.49], "Ir": [0.58, -0.58]}, "with_spin_orbit": {"sizes_of_spin_moments_μB": {"Cr": 2.54, "Ni": {"from": 0.2, "to": 0.68}, "Ir": 0.55}}, "without_it_on_the_same_k_points": {"sizes_of_spin_moments_μB": {"Cr": 2.55, "Ni": {"from": 0.21, "to": 0.71}, "Ir": 0.58}}, "list_of_orders": [{"order": "the ground state's order (spins opposed in all of the Cr–Cr pairs at 2.59 Å, all at 4.41 Å and none at 5.65 Å)", "energy_meV_per_magnetic_atom": -161}, {"order": "spins opposed in all of the Cr–Cr pairs at 2.59 Å, all at 4.41 Å and all at 5.65 Å", "energy_meV_per_magnetic_atom": -155}, {"order": "spins opposed in all of the Cr–Cr pairs at 2.59 Å, none at 4.41 Å and none at 5.65 Å", "energy_meV_per_magnetic_atom": -133}, {"order": "parallel spins on Cr with Ni1, Ni2, Ni3 and Ir opposed", "energy_meV_per_magnetic_atom": -25}, {"order": "parallel spins", "energy_meV_per_magnetic_atom": 0}]}, "structure": {"cell": {"a": 4.459, "b": 4.134, "c": 6.763, "beta": 109.1}, "sites": [["Cr", "2e", 0.1421, 0.25, 0.1048], ["Ni", "2e", 0.3452, 0.25, 0.5085], ["Ni", "2e", 0.5271, 0.25, 0.8986], ["Ni", "2e", 0.9275, 0.25, 0.6925], ["Ir", "2e", 0.7398, 0.25, 0.2963]], "relaxed_in": "r²SCAN", "starting_structure": "a calculated one from the Alexandria database"}, "ground_state": {"method": "r²SCAN", "program": "dft", "energy_above_hull_meV_per_atom": 107}, "notes_on_the_results": {"notes": ["By their coarse meshes of k-points, the list's energies can be several meV off.", "Spins are parallel out to 2.51 Å, and opposed in all of the Cr–Ni1 pairs at 2.58 Å and in all of the Cr–Cr pairs at 2.59 Å. That leaves out the Ni atoms with smaller moments. The spins form alternating (001) layers, 1.3 to 2.5 Å apart.", "This is the lowest state found from 96 collinear starts. The list's distances and energies, per magnetic atom, are from rougher runs with fewer k-points, on one structure close to the final one. With the two compared states relaxed and with the full k-points, this state lies 122 meV per magnetic atom below the state whose large Cr spins are parallel. The list leaves out further states, from −127 up. The atoms that count as magnetic here are all of the Cr and 1/3 of the Ni."]}}